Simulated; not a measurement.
{"formula": "LiAlO2", "space_group": "P4_12_12", "property": "relaxed structure and ground state", "method": {"name": "PBE", "program": "dft", "in_general": "The crystal is relaxed with density functional theory in a plane-wave PAW code, using PBE, a GGA functional, with spin. DFT starts from a learned potential's guess (PET-MAD or PET-OMat) where that lies near the starting structure, and from the starting structure too where the guess goes far. A few collinear magnetic orders are tried wherever a moment survives, and the relaxation keeps the starting symmetry unless such an order lowers it. All this is at 0 K, for perfectly ordered crystals, without zero-point energy, spin–orbit coupling, a Hubbard U or long-range dispersion forces."}, "structure": {"cell": {"a": 5.223, "c": 6.296}, "sites": [["Li", "4a", 0.186, 0.186, 0], ["Al", "4a", 0.8237, 0.8237, 0], ["O", "8b", 0.163, 0.7916, 0.9786]], "relaxed_in": "PBE", "starting_structure": "a measured one from the Crystallography Open Database", "before_relaxation": {"space_group": "P4_12_12", "cell": {"a": 5.159, "c": 6.27}, "sites": [["Li", "4a", 0.1864, 0.1864, 0], ["Al", "4a", 0.8261, 0.8261, 0], ["O", "8b", 0.1631, 0.7903, 0.9774]]}}, "values": {"volume_Å3_per_atom": 10.74, "density_g_per_cm3": 2.55, "formation_energy_eV_per_atom": -2.719, "band_gap_eV": 4.63, "least_direct_gap_eV": 4.63, "magnetic_order": "none"}, "measured": ["Measured at 345 K: a = 5.159 Å and c = 6.270 Å (Wiedemann et al., Chemistry of Materials, 2016; COD 4002659). The relaxed volume is 2.9% larger. In the measured cell, the relaxed fractional coordinates put every atom within 0.02 Å of its measured place."], "notes_on_the_results": {"notes": ["Relaxed LiAlO₂: space group P4_12_12, 16 atoms in the primitive cell, 10.74 Å³ per atom, 2.55 g/cm³", "Neighbours: Li has 4 O (2 at 1.96 and 2 at 2.07 Å) [LiO₄, with angles of 84, 111 and 122°]. Al has 4 O (2 at 1.77 and 2 at 1.79 Å) [AlO₄ tetrahedron, angles 101 to 112°]. O has 2 Al at 1.77 and 1.79 Å and 2 Li at 1.96 and 2.07 Å. The shortest Li–Al distance is 2.68 Å, Li–Li 3.12 Å and Al–Al 3.14 Å.", "Formation energy: −2.719 eV per atom, from bcc Li (space group Im-3m), fcc Al (space group Fm-3m) and O₂ molecules.", "Magnetism: no moments survive from a start with parallel spins.", "Band gap (PBE): 4.63 eV, direct, at Γ."]}, "run_times": {"this_calculation": ["PBE single point, 2 runs (16 atoms): 13 s (64 k-points, spin-polarised) and 15 s (200 k-points) on 4 vCPUs (Intel Xeon).", "PBE relaxation (16 atoms, 64 k-points, 7 steps): 16 s on 4 vCPUs (Intel Xeon).", "PBE single point with band energies, 2 runs (16 atoms, 54 k-points): 9 s (bands at 3 k-points) and 21 s (bands at 42 k-points) on 4 vCPUs (Intel Xeon).", "Together these used 4.9 vCPU-minutes."]}}